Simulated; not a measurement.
{"formula": "MgMnF6", "space_group": "R-3", "property": "lattice thermal conductivity", "of": {"temperature_K": 300}, "method": {"name": "the phonons' Boltzmann equation with three-phonon, four-phonon and isotope scattering but none by spins, and wave-like tunnelling between branches, on forces from r²SCAN+U", "program": "The DFT code, phono3py 4.13 and FourPhonon 1.3, with our own scripts for the force constants", "known_error": "In our test of r²SCAN near 300 K on 44 crystals that are bonded in three dimensions, it lay typically 13% above single crystals' measured values and 50% above polycrystals', and one in ten was off by a factor of 2. None of those was a metal or a magnet, or held hydrogen."}, "notes": ["The crystal is taken as perfectly ordered, and any mixing of its elements on one kind of site, as in a solid solution, would usually lower the conductivity, and greatly if their masses differ widely.", "The conductivity is a mean over directions, for the perfect lattice as it is at 0 K, whether or not that survives to this temperature.", "The force constants were fitted to the forces in 170 randomly displaced supercells, with Born charges found by perturbation theory with PBEsol+U, on the crystal as relaxed in that, with a U of 3.9 eV on Mn.", "The forces are those of the ferromagnetic state that was calculated, at 0 K. Heat that the spins carry is left out, and so is their scattering of phonons. That scattering would lower the lattice's part, above all where the spins are disordered. In our test at 300 K, MnF₂, MnO and MnTe, and NiO and Fe₂O₃ with a U, came out at 0.7 to 1.4 times their measured conductivities, but Cr₂O₃ at 3.4 times.", "The strongest bonds set the cubic forces' share, which says little of a loosely held atom.", "The carriers' medians are weighted by the heat that each mode carries, and that of the free path needn't be the product of the other two. These medians follow whichever modes still carry the heat, so more scattering can raise them.", "Branches are counted from the lowest at each wavevector.", "The phonons' mesh has 1,089 wavevectors, and a listed mode's share of the heat is that of all its equivalent wavevectors together. The modes nearest Γ also stand for the longer waves that the mesh misses, so their shares, and those of the lowest frequencies, depend on the mesh.", "Tunnelling between branches is in the conductivity, and is left out of the shares of the heat and of the medians.", "The heat capacity and the diffusivity too are the vibrations' alone.", "Wavevectors q are in the reciprocal axes of the conventional cell.", "The remaining notes are on the crystal's structure and ground state.", "In our tests on five chlorides and bromides, the gap in r²SCAN with a U was up to 1.5 eV too narrow. We have tested no fluoride, whose gap may be several eV too narrow.", "r²SCAN+U can choose the wrong magnetic order, or give one to a crystal that really has none."], "caution": "The crystal's structure or ground state is in some doubt; see the notes after the results.", "structure": {"cell": {"a": 4.965, "c": 13.161}, "sites": [["Mg", "3a", 0, 0, 0], ["Mn", "3b", 0, 0, 0.5], ["F", "18f", 0.0182, 0.3919, 0.2462]], "relaxed_in": "r²SCAN+U (U = 1.7 eV on Mn)", "starting_structure": "a calculated one from the Materials Project"}, "values": {"conductivity_W_per_m_K": 8.5, "conductivity_by_axis_W_per_m_K": {"a": 7.6, "b": 7.6, "c": 10}, "isotopically_pure_conductivity_W_per_m_K": 8.5, "conductivity_in_100_nm_grains_W_per_m_K": 6.3, "conductivity_by_axis_within_one_100_nm_grain_W_per_m_K": {"a": 5.8, "b": 5.8, "c": 7.4}, "frequency_below_which_heat_is_carried_in_100_nm_grains_cm-1": {"50%": 84, "90%": 327}, "percent_of_heat_by_the_lowest_three_branches_in_100_nm_grains": 75, "lattice_thermal_diffusivity_mm2_per_s": 3.0, "isochoric_heat_capacity_MJ_per_m3_K": 2.78, "heat_carriers": {"median_free_path_nm": 31, "median_speed_km_per_s": 3.2, "median_lifetime_ps": 8.4, "percent_of_heat_capacity_that_carries_half_the_heat": 1.9}, "frequency_below_which_heat_is_carried_cm-1": {"50%": 75, "90%": 301}, "percent_of_heat_by_frequency_cm-1": {"0 to 50": 23, "50 to 100": 49, "100 to 150": 11, "150 to 200": 2, "200 to 250": 2, "250 to 300": 2, "300 to 350": 6, "over 350": 4}, "percent_of_heat_by_branch": {"1": 37, "2": 29, "3": 15, "4": 0, "5": 2, "6": 2, "7 to 24": 14}, "modes_that_carry_the_most_heat": [{"branch": 1, "at": "q = (1/11, 0, 0)", "equivalent_wavevectors": 6, "frequency_cm-1": 22, "speed_km_per_s": 4.3, "lifetime_ps": 41, "percent_of_heat": 3.6}, {"branch": 2, "at": "q = (1/11, 0, 0)", "equivalent_wavevectors": 6, "frequency_cm-1": 26, "speed_km_per_s": 4.7, "lifetime_ps": 24, "percent_of_heat": 2.6}, {"branch": 3, "at": "q = (1/11, 0, 0)", "equivalent_wavevectors": 6, "frequency_cm-1": 35, "speed_km_per_s": 5.8, "lifetime_ps": 13, "percent_of_heat": 2.1}, {"branch": 2, "at": "q = (0, 1/11, 1/3)", "equivalent_wavevectors": 6, "frequency_cm-1": 34, "speed_km_per_s": 4.1, "lifetime_ps": 25, "percent_of_heat": 2.0}, {"branch": 3, "at": "q = (0, 0, 1/3)", "equivalent_wavevectors": 2, "frequency_cm-1": 47, "speed_km_per_s": 5.4, "lifetime_ps": 31, "percent_of_heat": 2.0}, {"branch": 3, "at": "q = (1/11, 0, 1/3)", "equivalent_wavevectors": 6, "frequency_cm-1": 58, "speed_km_per_s": 5.2, "lifetime_ps": 11, "percent_of_heat": 1.4}, {"branch": 3, "at": "q = (0, 1/11, 1/3)", "equivalent_wavevectors": 6, "frequency_cm-1": 66, "speed_km_per_s": 5.5, "lifetime_ps": 8.9, "percent_of_heat": 1.3}, {"branch": 1, "at": "q = (0, 1/11, 1/3)", "equivalent_wavevectors": 6, "frequency_cm-1": 30, "speed_km_per_s": 3.0, "lifetime_ps": 28, "percent_of_heat": 1.3}], "heat_capacity_weighted_anharmonic_linewidth_percent_of_frequency": 2.0, "cubic_forces_at_classical_thermal_displacements_percent_of_harmonic": 16, "four_phonon_percent_of_heat_carrying_phonons_scattering": 14, "tunnelling_percent_of_conductivity": 4}, "ground_state": {"method": "r²SCAN+U", "program": "dft", "energy_above_hull_meV_per_atom": 0, "magnetic_order": "ferromagnetic", "kind_of_order_is_decided_in_this_method": false}, "notes_on_the_results": {"notes": ["The conductivity would be 17% higher without four-phonon scattering, and unchanged in the relaxation-time approximation.", "Our own correction for the longest sound waves, which phono3py's mesh samples poorly, gives 9% of the conductivity.", "The grains' walls are taken to scatter every phonon. The conductivity in grains includes 0.34 W/(m K) of tunnelling, which was calculated again with the walls' scattering added to the modes' widths. The values by axis within one grain include tunnelling.", "Tunnelling isn't calculated again for the mean values without four-phonon scattering and with one isotope of each element, but is held at 0.34 W/(m K).", "By the fitted force constants, the lowest optical mode at Γ is 126 cm⁻¹, with 100% of its kinetic energy on F; and the lowest mode of the waves that double the cell, at q = (0, 1/2, 1), is 85 cm⁻¹, moving the atoms mostly perpendicular to c, with 55% of its kinetic energy on F, 32% on Mn and 13% on Mg. A mode can be low because its atoms are heavy, so these shares needn't show which atom is held most loosely.", "A separate calculation of its harmonic spectrum, by frozen waves, found no imaginary mode at its own wavevectors.", "The remaining notes are on the crystal's structure and ground state.", "The magnetic order is undecided, since the lowest states are too close to rank with confidence.", "The gap depends on the order: in r²SCAN+U and on the same k-points, another state, with opposed spins and no net moment, has a gap that is 0.13 eV wider."]}, "run_times": {"this_property": ["Drawing of randomly displaced supercells: 2 s on 4 vCPUs (AMD EPYC).", "r²SCAN+U single point, 120 runs (spin-polarised): from 8 s (32 atoms, 12 k-points) to 20 s (40 atoms, 12 k-points) on 16 vCPUs, summing to 24 min.", "r²SCAN+U single point, 54 runs (spin-polarised): from 10 s (24 atoms, 9 k-points) to 27 s (24 atoms, 18 k-points) on 4 vCPUs (AMD EPYC), summing to 16 min.", "PBEsol+U single point, 2 runs (8 atoms, spin-polarised): 6 s (100 k-points) and 15 s (432 k-points) on 4 vCPUs (AMD EPYC).", "PBEsol+U relaxation (8 atoms, 100 k-points, spin-polarised, 6 steps): 8 s on 4 vCPUs (AMD EPYC).", "PBEsol+U single point with band energies, 2 runs (8 atoms, 432 k-points, spin-polarised): 10 s (bands at 7 k-points) and 21 s (bands at 91 k-points) on 4 vCPUs (AMD EPYC).", "PBEsol+U DFPT permittivity and Born charges with their ground state (8 atoms, 162 k-points, spin-polarised): 55 s on 16 vCPUs (AMD EPYC).", "phono3py and FourPhonon, phonon Boltzmann transport with three-phonon scattering and randomly sampled four-phonon processes, after a fit of force constants to given forces (8 atoms, 1,089 three-phonon q-points): 3.0 min on 16 vCPUs (AMD EPYC).", "Together these used 8.6 vCPU-hours."]}}